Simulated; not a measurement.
{"formula": "SrGa2O4", "space_group": "P2_1/c", "property": "point defect", "of": {"defect": "Tb on Sr's site", "site": ["Sr", "4e", 0.2035, 0.1532, 0.1994]}, "method": {"name": "r²SCAN supercell at one k-point, searched from several starting structures in PBEsol, corrected for its size, and set against HSE06's band edges, with the energies of the states that are stable or nearly so from a larger supercell of 224 atoms, with the 4f electrons of Tb held in the core, as many as Tb³⁺ has", "program": "VASP 6.6.1, with our DFT code for the band edges and the permittivity, and pydefect 0.10.1 for the correction", "known_error": "This sort of defect wasn't checked systematically, but donors' levels deeper than 0.1 eV were 0.4 eV from measured ones on average, and anion vacancies' 0.6 eV; any level at which the 4f shell of Tb gains or loses an electron is missing, and so is any charge that needs one; formation energies were 0.5 eV off for Schottky and Frenkel pairs, nearly all in halides, and a like calculation of neutral oxygen vacancies was 0.8 eV off; those tests had no larger supercell."}, "notes": ["The competing phases have Tb only as trivalent, so a real phase with another valence could raise the defect's least cost.", "The remaining notes are on the crystal's structure and ground state.", "The gap in r²SCAN is typically 20 to 30% too narrow, by our tests."], "caution": "Some of these results are doubtful; see the notes after them.", "values": {"host_band_gap_eV": 4.53, "stable_charges": [1], "further_charges_may_be_stable": true, "transition_levels": [], "formation_energy_with_fermi_level_at_valence_band_top_eV": {"+1": -2.71}, "formation_energy_with_fermi_level_in_mid_gap_eV": -0.44, "growth_for_these_energies": {"favours_the_defect": "most", "chemical_potentials_from_elements_at_0_K_eV": {"Tb": -4.33, "Sr": -2.69}, "in_equilibrium_with": ["elemental Ga", "solid Tb₃Ga₅O₁₂ from the Materials Project"]}}, "structure": {"cell": {"a": 8.119, "b": 10.752, "c": 12.002, "beta": 131.05}, "sites": [["Sr", "4e", 0.2035, 0.1532, 0.1994], ["Sr", "4e", 0.2208, 0.6089, 0.2256], ["Ga", "4e", 0.1683, 0.1144, 0.905], ["Ga", "4e", 0.2585, 0.6142, 0.9296], ["Ga", "4e", 0.3486, 0.1371, 0.5677], ["Ga", "4e", 0.4025, 0.6348, 0.593], ["O", "4e", 0.0829, 0.5353, 0.7498], ["O", "4e", 0.1056, 0.2413, 0.4542], ["O", "4e", 0.1852, 0.7164, 0.4163], ["O", "4e", 0.2449, 0.5197, 0.0524], ["O", "4e", 0.3165, 0.0266, 0.0794], ["O", "4e", 0.3144, 0.1165, 0.8355], ["O", "4e", 0.4524, 0.135, 0.472], ["O", "4e", 0.4637, 0.7176, 0.7516]], "relaxed_in": "r²SCAN", "starting_structure": "a calculated one from the Materials Project"}, "ground_state": {"method": "r²SCAN", "program": "our DFT code", "energy_above_hull_meV_per_atom": 0, "magnetic_order": "none"}, "notes_on_the_results": {"notes": ["Charges from +1 to −1 were calculated, in a supercell of 112 atoms whose images lie 12.0 Å apart. There, at one mean-value k-point, away from Γ, VASP relaxed 34 defect structures with PBEsol, and then, with r²SCAN, the best at each charge that the defect held. A relaxation stops, often at its first step in the second functional, once it is predicted to gain under 4 meV more in the first or 8 meV in the second, and that gain is counted. One that runs out of steps may have up to 50 meV left. The size correction (after Kumagai and Oba) uses a static permittivity of 8.9 to 13.2 by axis. Each of two sites of Sr had its own search through the charges. The numbers here are for the site Sr1, on which the defect costs least in r²SCAN, to within 0.05 eV, at a charge of +1.", "Aligned by the mean electrostatic potential, HSE06's valence-band top lies 0.80 eV below r²SCAN's, and its conduction-band bottom 0.33 eV above r²SCAN's, whose gap is 3.39 eV with the supercell's settings. Unless it is said below, a deep level stays put while those edges move, so its depth changes by that edge's shift.", "With r²SCAN, VASP also relaxed the states that are stable or nearly so in a larger supercell, of 224 atoms whose images lie 16.1 Å apart, and corrected them likewise. That changed their energies by −0.04 eV at +1 and −0.14 eV at −1. The results include those changes, while the structures and any other state's energy are the first cell's. Counting from the valence-band top, the first cell alone gave (+1/0) shallow, about 0.041 eV from the conduction-band bottom by a hydrogen-like model; (0/−1) at 4.52 eV. Not all of that is settled.", "At a charge of +1, it has 7 O at 2.33 to 2.55 Å, where Sr had 7 O at 2.48 to 2.77 Å. At a charge of −1, it has 7 O at 2.25 to 2.51 Å, where Sr had 7 O at 2.48 to 2.77 Å, and one O atom has moved 1.5 Å off its site.", "The 4f electrons of Tb are held in the core, so any band edge, level or trapping that they would bring is left out. At a charge of −1 the extra electrons spread widely from each of the search's usual starting structures that settled in PBEsol, whose conduction band lies too low. So four distorted starting structures were relaxed again at a k-point where that band lies 0.63 eV higher. The lowest structure that kept those electrons localised was relaxed in r²SCAN at the usual k-point, and kept them there too.", "The levels on the other site are only for information, and are from r²SCAN's energies in the first supercell, counted from HSE06's valence-band top. On Sr2 it costs 0.27 eV more in mid-gap, and has (+1/0) shallow, about 0.041 eV from the conduction-band bottom by a hydrogen-like model.", "At a charge of −1, but for the move of the conduction-band bottom to HSE06's, electrons are bound hardly more deeply than in the perfect crystal, if at all, and may lie on the host. So that charge isn't counted. Whether a charge more negative than +1 is stable isn't known, since that turns on an energy that this method can't give.", "These numbers aren't settled, and are only for information. With the Fermi level at the valence-band top, the formation energy came out at 6.19 eV at a charge of −1. Counted from the valence-band top, the runs put the level (+1/−1) at 4.45 eV.", "O₂ is taken as no richer than at 1000 K and 1 bar, and all else is at 0 K. With the Fermi level less than 2.71 eV above the valence-band top its energy is below zero, so it would form until it had pushed the Fermi level back.", "This Tb has its usual valence at a charge of +1, so at −1 the last electrons may be trapped on the host's atoms beside it. Only the nearest neighbours are listed, so longer bonds may be left out. An element's sites are numbered in the order in which the structure lists them. HSE06 often makes so wide a gap too narrow, by a few tenths of an eV or, in the widest, by over 2 eV, so levels may lie further from one edge or both than is given, and one just inside the true gap may be missed. The edges' error also passes into the formation energies of charged states, and of those with a shallow or localised carrier."]}, "run_times": {"this_property": ["Our DFT code, r²SCAN single point (56 atoms, 16 k-points): 11 s on 16 vCPUs (AMD EPYC).", "Our DFT code, HSE06 single point with band energies (56 atoms, 8 k-points, bands at 5 k-points): 5.8 min on 32 vCPUs (AMD EPYC).", "Our DFT code, r²SCAN single point with band energies (56 atoms, 36 k-points, bands at 4 k-points): 20 s on 16 vCPUs (AMD EPYC).", "Our DFT code, r²SCAN DFPT Γ-point phonons, permittivity and Born charges with their ground state (56 atoms, 16 k-points, further k-points of its own for the field's response): 9.4 min on 16 vCPUs (AMD EPYC).", "pydefect, finite-size charge corrections, 35 runs: 2 to 4 s each on 4 vCPUs (AMD EPYC), summing to 1.7 min.", "Its runs, timed or not, include those on the perfect crystal, and any on an element, but not those behind its hull of competing phases."]}}